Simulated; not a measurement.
{"formula": "Na2CuInF8", "space_group": "P-1", "property": "electric field gradients and quadrupole couplings", "method": {"name": "r²SCAN", "program": "dft", "known_error": "In our tests on 74 crystals, 83 quadrupole couplings of various elements lay typically 10% from the measured ones, and within 25% four times in five, though small ones can be far off."}, "notes": ["The gradients are for atoms at rest. Vzz is the tensor's principal value of largest size. A coupling is the size of eQVzz/h, for the isotope's tabulated quadrupole moment Q (Stone, IAEA, INDC(NDS)-0833, 2021). A site's number counts its element's sites in the structure's order.", "Spin–orbit coupling is left out, which can move the gradients at and beside In. In our tests it moved some heavy elements' by next to nothing, and Bi's in Bi₂Se₃ by over half.", "The remaining notes are on the crystal's structure and ground state.", "In our tests on oxides and fluorides of Cu or Ag that is beyond divalent, the gap in r²SCAN was typically 45 to 65% narrower than HSE06's, which may itself be too wide."], "caution": "Some of these results are doubtful; see the notes after them.", "values": {"sites": {"Na": {"Vzz_1e21_V_per_m2": 0.39, "asymmetry": 0.8, "isotope": "23Na", "quadrupole_coupling_size_MHz": 0.98, "highest_NQR_line_MHz": 0.54}, "Cu": {"Vzz_1e21_V_per_m2": -25.5, "asymmetry": 0.05, "Vzz_axis": "at 90° to its shortest bond (to F)", "isotope": "63Cu", "quadrupole_coupling_size_MHz": 136, "highest_NQR_line_MHz": 67.9}, "In": {"Vzz_1e21_V_per_m2": 23.7, "asymmetry": 0.25, "isotope": "115In", "quadrupole_coupling_size_MHz": 442, "highest_NQR_line_MHz": 73.3}, "F1": {"Vzz_1e21_V_per_m2": 8.48, "asymmetry": 0.17}, "F2": {"Vzz_1e21_V_per_m2": 19.1, "asymmetry": 0.42}, "F3": {"Vzz_1e21_V_per_m2": 21.9, "asymmetry": 0.06}, "F4": {"Vzz_1e21_V_per_m2": 9.19, "asymmetry": 0.11}}}, "structure": {"cell": {"a": 4.186, "b": 5.286, "c": 6.977, "alpha": 84.48, "beta": 87.81, "gamma": 83.67}, "sites": [["Na", "2i", 0.4579, 0.5145, 0.7489], ["Cu", "1a", 0, 0, 0], ["In", "1b", 0, 0, 0.5], ["F", "2i", 0.0899, 0.2735, 0.2795], ["F", "2i", 0.1222, 0.1636, 0.7795], ["F", "2i", 0.3436, 0.7773, -0.0032], ["F", "2i", 0.415, 0.7696, 0.4667]], "relaxed_in": "r²SCAN", "starting_structure": "a calculated one from the Alexandria database"}, "ground_state": {"method": "r²SCAN", "program": "dft", "energy_above_hull_meV_per_atom": 78, "magnetic_order": "none"}, "notes_on_the_results": {"notes": ["By Löwdin's projections, Cu's d orbitals hold 8.95 electrons, and dxy + dx²−y² − (dxz + dyz)/2 − dz² is −0.92, with z along the axis of Vzz. These counts move charge from anions to cations, so they compare only between sites with like neighbours, and to about 0.03 electron. A positive imbalance makes Vzz more positive, but uneven p orbitals, which aren't counted, often outweigh it.", "Where the asymmetry is near 1, Vzz's sign and axis say little."]}, "run_times": {"this_property": ["r²SCAN single point with electric field gradients (12 atoms, 252 k-points): 15 s on 16 vCPUs (Intel Xeon).", "r²SCAN single point (12 atoms, 252 k-points): 17 s on 16 vCPUs (Intel Xeon).", "Together these used 8.5 vCPU-minutes."]}}